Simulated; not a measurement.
{"formula": "LiIn3Cl6", "space_group": "Fm-3m", "property": "Bader charges", "method": {"name": "r²SCAN+rVV10, with Bader's analysis of the density", "program": "our DFT code", "known_error": "In our tests on over 100 crystals, our DFT code's and VASP's mean charges of an element differed by 0.01 e in the median, and by about 0.3 e at most, in perchlorates, where our DFT code's match a calculation with all the electrons."}, "notes": ["Sites are numbered by element in the order of the structure's list, and are given only where an element's atoms differ by 0.05 e or more.", "A Bader charge is not an oxidation state: in a salt it's usually smaller, and in an alloy it also counts how the atoms share the space.", "Our own script averages the atoms' charges, and gives any maximum of the density on a bond between two like atoms of a non-metal or metalloid to those atoms.", "The remaining notes are on the crystal's structure and ground state.", "The gap of a halide in r²SCAN+rVV10 is typically 25 to 35% too narrow, by our tests."], "structure": {"cell": {"a": 9.984}, "sites": [["Li", "4a", 0, 0, 0], ["In", "4b", 0.5, 0.5, 0.5], ["In", "8c", 0.25, 0.25, 0.25], ["Cl", "24e", 0.2496, 0, 0]], "relaxed_in": "r²SCAN+rVV10", "starting_structure": "a calculated one from the Open Quantum Materials Database"}, "values": {"mean_charges_e": {"Li": 0.91, "In": 1.15, "Cl": -0.73}, "charges_of_unlike_sites_e": {"In1": 1.77, "In2": 0.85}, "mean_basin_volumes_Å3": {"Li": 3.5, "In": 24.6, "Cl": 28.6}}, "ground_state": {"method": "r²SCAN+rVV10", "program": "our DFT code", "energy_above_hull_meV_per_atom": 19, "magnetic_order": "none"}, "run_times": {"this_property": ["Our DFT code, r²SCAN+rVV10 single point with Bader charges (10 atoms, 6×6×6 k-mesh): 17 s on 4 vCPUs (Intel Xeon)."]}}